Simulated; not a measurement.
{"formula": "LaMgCu10", "space_group": "Pmmm", "property": "electric field gradients and quadrupole couplings", "method": {"name": "r²SCAN", "program": "dft", "known_error": "In our tests on 74 crystals, 83 quadrupole couplings of various elements lay typically 10% from the measured ones, and within 25% four times in five, though small ones can be far off."}, "notes": ["The gradients are for atoms at rest. Vzz is the tensor's principal value of largest size. A coupling is the size of eQVzz/h, for the isotope's tabulated quadrupole moment Q (Stone, IAEA, INDC(NDS)-0833, 2021). A site's number counts its element's sites in the structure's order."], "caution": "Some of these results are doubtful; see the notes after them.", "structure": {"cell": {"a": 4.076, "b": 4.967, "c": 8.606}, "sites": [["La", "1a", 0, 0, 0], ["Mg", "1g", 0, 0.5, 0.5], ["Cu", "1d", 0.5, 0, 0.5], ["Cu", "1f", 0.5, 0.5, 0], ["Cu", "2q", 0, 0, 0.3466], ["Cu", "2r", 0, 0.5, 0.188], ["Cu", "4v", 0.5, 0.2521, 0.2573]], "relaxed_in": "r²SCAN", "starting_structure": "a calculated one from the Alexandria database"}, "values": {"sites": {"La": {"Vzz_1e21_V_per_m2": 7.54, "asymmetry": 0.12, "isotope": "139La", "quadrupole_coupling_size_MHz": 37.6, "highest_NQR_line_MHz": 8.04}, "Mg": {"Vzz_1e21_V_per_m2": 1.65, "asymmetry": 0.05, "isotope": "25Mg", "quadrupole_coupling_size_MHz": 7.92, "highest_NQR_line_MHz": 2.37}, "Cu1": {"Vzz_1e21_V_per_m2": 3.28, "asymmetry": 0.77, "Vzz_axis": "along b", "isotope": "63Cu", "quadrupole_coupling_size_MHz": 17.5, "highest_NQR_line_MHz": 9.55}, "Cu2": {"Vzz_1e21_V_per_m2": 6.32, "asymmetry": 0.84, "Vzz_axis": "along b", "isotope": "63Cu", "quadrupole_coupling_size_MHz": 33.6, "highest_NQR_line_MHz": 18.7}, "Cu3": {"Vzz_1e21_V_per_m2": -4.51, "asymmetry": 0.9, "Vzz_axis": "along a", "isotope": "63Cu", "quadrupole_coupling_size_MHz": 24.0, "highest_NQR_line_MHz": 13.5}, "Cu4": {"Vzz_1e21_V_per_m2": -4.79, "asymmetry": 0.21, "Vzz_axis": "along a", "isotope": "63Cu", "quadrupole_coupling_size_MHz": 25.5, "highest_NQR_line_MHz": 12.8}, "Cu5": {"Vzz_1e21_V_per_m2": 5.03, "asymmetry": 0.75, "Vzz_axis": "at 59° to its shortest bond (to Cu)", "isotope": "63Cu", "quadrupole_coupling_size_MHz": 26.8, "highest_NQR_line_MHz": 14.6}}}, "ground_state": {"method": "r²SCAN", "program": "dft", "energy_above_hull_meV_per_atom": 37, "magnetic_order": "none"}, "notes_on_the_results": {"notes": ["By Löwdin's projections, Cu2's d orbitals hold 9.76 electrons, and dxy + dx²−y² − (dxz + dyz)/2 − dz² is 0.00, with z along the axis of Vzz; Cu4's d orbitals hold 9.77 electrons, and dxy + dx²−y² − (dxz + dyz)/2 − dz² is +0.01, with z along the axis of Vzz; Cu5's d orbitals hold 9.78 electrons, and dxy + dx²−y² − (dxz + dyz)/2 − dz² is −0.02, with z along the axis of Vzz. These counts move charge from anions to cations, so they compare only between sites with like neighbours, and to about 0.03 electron. A positive imbalance makes Vzz more positive, but uneven p orbitals, which aren't counted, often outweigh it.", "At La and Mg, a coarser mesh of k-points may change the gradient by up to a quarter, or by 0.04 × 10²¹ V/m² where it is small.", "Where the asymmetry is near 1, Vzz's sign and axis say little."]}, "run_times": {"this_property": ["r²SCAN single point with electric field gradients (12 atoms, 990 k-points): 26 s on 16 vCPUs (AMD EPYC).", "r²SCAN single point with electric field gradients (12 atoms, 504 k-points): 50 s on 4 vCPUs (AMD EPYC).", "r²SCAN single point (12 atoms, 504 k-points): 69 s on 4 vCPUs (AMD EPYC).", "Together these used 15 vCPU-minutes."]}}